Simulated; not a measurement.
{"property": "binding energies and charge levels of a defect pair", "host": "rock-salt MgO", "formula": "MgO", "space_group": "Fm-3m", "defect": "Ga on a site of Mg next to Sc on a site of Mg", "symbol": "Ga_Mg–Sc_Mg", "method": "The defects' values and the gaps are calculated by DFT, and not measured. The main ones are the hybrid HSE06's, with PBE0's and r²SCAN's beside them where those were obtained. The program is the DFT code, a plane-wave PAW code, at 420 eV, with one mean-value k-point in each supercell. In every functional the cell is held at r²SCAN's lattice, and the host's sites and the distances between them are r²SCAN's. At each charge r²SCAN relaxed many starts in the small cell (sites, bonds made or broken, spins and random moves), and the best of those in the main cell. HSE06 then relaxed the best few at the charges that might be stable, with further starts where a carrier might settle on one atom. PBE0, whose gap is wider, relaxed HSE06's lowest states again. Charged cells have Kumagai and Oba's correction (Phys. Rev. B 89, 195205), by our own code, with the static permittivity. Band edges are the perfect crystal's in the same functional, a hybrid's from a coarse mesh plus r²SCAN's change to a fine one, and they aren't shifted to the measured gap. As a check of the size, r²SCAN's lowest structures were relaxed again in the large cell. There is no spin–orbit coupling, dispersion term or vibrational energy. Each run's spin is collinear and fixed. Open shells with no net spin were tried only on dangling bonds in a covalent crystal, or where some moments had turned over by themselves. Holes on separate anions were mostly tried only with parallel spins, so their net spin is undecided.", "known_error": "Against 60 measured levels of pairs, most of them in Si and none a deep one in an oxide, this method's HSE06 missed by 0.09 eV on average and by at most 0.42, so close levels or spins may be in the wrong order, and 14 of the 60 came out metastable or at or beyond a band's edge. Against 18 measured binding energies HSE06 missed by 0.21 eV on average and by at most 0.74, nearly always binding too strongly. Other functionals' values weren't checked against measurements. Levels in wide-gap oxides and nitrides are probably less sure, since they move with the share of exact exchange. The large cell moved about 95% of r²SCAN's levels and bindings by 0.09 eV or less, though it tends to move a layered host's further. Searching 61 defects again, with three times the random moves, found a lower state in HSE06 for 5 of them, by 0.2 to 0.5 eV, and at 7 of 183 stable charges.", "definitions": "The two parts are nearest neighbours of their kinds of site, and an interstitial lies beside its partner or on an atom beside it. A binding energy is the separate parts' energy less the pair's, so it's positive where they attract. At a fixed charge the parts share it in the cheapest way that their counted states allow, which may leave a hole (h⁺) or an electron (e⁻) to the crystal. At a given Fermi level each has its own stable charge, and electrons come and go at that level. A neutral defect is the lowest of its neutral state and its charged ones with their carriers given to the crystal, at the band's edge or self-trapped. Each charge has the lowest sites, shape and spin that were found for it, so a level may join states on unlike sites. Levels are thermodynamic. Stable charges, structures and unlabelled values are HSE06's. A level at or just beyond an edge is of a localised state, and may lie inside the real gap, above all where HSE06's is too narrow. Another functional's values are for the same charges, from its own valence band, and may lie outside its own gap. They're left out where no such state was obtained in it, or its lowest isn't counted. A state isn't counted if a carrier has over 30% of its weight spread on the far half of the atoms, so shallow, hydrogen-like levels are missing, and such a donor or acceptor shows as charged across the gap. Nor is one in which the host breaks down at an extreme charge, by joining its anions with more holes than the parts bring or by further atoms leaving their sites, though most that have a milder charge's shape do count, as do most pairs with v_O at +2. Such states weren't searched in full. A state's energy is its cell's less the perfect cell's, with its electrons exchanged at the valence band's top and no reservoir for its atoms. Its nearest atoms are in Å from its middle. An atom's moment is the spin in its share of the cell, which can be a neighbour's dangling bond's. A small v is a vacancy.", "notes_with_values_in_HSE06_unless_they_name_another_method": [], "band_gap_eV": {"HSE06": 6.54, "PBE0": 7.28, "r2SCAN": 5.68}, "binding_energies": {"at_fixed_charge": [{"reaction": "Ga_Mg(+1) + Sc_Mg(+1) → Ga_Mg–Sc_Mg(+2)", "binding_eV": {"HSE06": -0.48, "PBE0": -0.48, "r2SCAN": -0.48, "r2SCAN_in_the_large_cell": -0.47}}, {"reaction": "Ga_Mg(-1) + Sc_Mg(+1) → Ga_Mg–Sc_Mg(0)", "binding_eV": {"HSE06": 0.62, "PBE0": 0.62, "r2SCAN": 0.68, "r2SCAN_in_the_large_cell": 0.67}}, {"reaction": "Ga_Mg(-1) + Sc_Mg(0) → Ga_Mg–Sc_Mg(-1)", "binding_eV": {"HSE06": 0.46, "PBE0": 0.46, "r2SCAN": 0.56, "r2SCAN_in_the_large_cell": 0.56}}], "by_fermi_level_in_HSE06": [{"fermi_level": "the valence band's top", "reaction": "Ga_Mg(+1) + Sc_Mg(+1) → Ga_Mg–Sc_Mg(+2)", "binding_eV": {"HSE06": -0.48}}, {"fermi_level": "mid-gap", "reaction": "Ga_Mg(+1) + Sc_Mg(+1) → Ga_Mg–Sc_Mg(+2)", "binding_eV": {"HSE06": -0.48}}, {"fermi_level": "the conduction band's bottom", "reaction": "Ga_Mg(-1) + Sc_Mg(0) → Ga_Mg–Sc_Mg(-1)", "binding_eV": {"HSE06": 0.46}}], "between_neutral_defects_in_HSE06": {"binding_eV": {"HSE06": 1.44}, "with_their_carriers_in_the_crystal": []}, "further_apart_in_r2SCAN": {"charge": 2, "about": "Some pairings beyond nearest neighbours, on the nearest pair's kinds of site, each relaxed once at its spin, with no search. A negative energy means that it's bound more strongly.", "pairings": [{"sites_apart_Å": 4.21, "energy_above_the_nearest_pair_eV": {"r2SCAN": -0.1}}]}}, "stable_charges_in_HSE06": [2, 0, -1], "charge_transition_levels": [{"transition": "(+2/0)", "above_valence_band_eV": {"HSE06": 5.13, "PBE0": 5.52, "r2SCAN": 4.32, "r2SCAN_in_the_large_cell": 4.33}, "below_conduction_band_in_HSE06_eV": 1.41}, {"transition": "(0/-1)", "above_valence_band_eV": {"HSE06": 6.42, "PBE0": 6.81, "r2SCAN": 5.68, "r2SCAN_in_the_large_cell": 5.67}, "below_conduction_band_in_HSE06_eV": 0.12}], "levels_of_metastable_charges_between": [{"transition": "(+2/+1)", "above_valence_band_eV": {"HSE06": 5.38, "r2SCAN": 4.55}, "below_conduction_band_in_HSE06_eV": 1.16}, {"transition": "(+1/0)", "above_valence_band_eV": {"HSE06": 4.89, "r2SCAN": 4.1}, "below_conduction_band_in_HSE06_eV": 1.65}], "parts_alone": {"Ga_Mg": {"stable_charges_in_HSE06": [1, -1], "charge_transition_levels": [{"transition": "(+1/-1)", "above_valence_band_eV": {"HSE06": 5.68, "PBE0": 6.07, "r2SCAN": 4.91, "r2SCAN_in_the_large_cell": 4.9}, "below_conduction_band_in_HSE06_eV": 0.86}], "levels_of_metastable_charges_between": [{"transition": "(+1/0)", "above_valence_band_eV": {"HSE06": 5.91, "PBE0": 6.3, "r2SCAN": 5.1, "r2SCAN_in_the_large_cell": 5.1}, "below_conduction_band_in_HSE06_eV": 0.63}, {"transition": "(0/-1)", "above_valence_band_eV": {"HSE06": 5.45, "PBE0": 5.83, "r2SCAN": 4.72, "r2SCAN_in_the_large_cell": 4.69}, "below_conduction_band_in_HSE06_eV": 1.09}]}, "Sc_Mg": {"stable_charges_in_HSE06": [1, 0], "charge_transition_levels": [{"transition": "(+1/0)", "above_valence_band_eV": {"HSE06": 6.27, "PBE0": 6.65, "r2SCAN": 5.56, "r2SCAN_in_the_large_cell": 5.56}, "below_conduction_band_in_HSE06_eV": 0.27}]}}, "states": [{"method": "HSE06", "charge": 2, "stable_for_fermi_levels_eV": [0.0, 5.13], "net_spin_μB": 0, "structure": "One Ga lies on a 6-fold site of Mg, with 6 O at 1.99 to 2.07 Å. One Sc lies on a 6-fold site of Mg, with 6 O at 2.07 to 2.12 Å. Those two atoms are 3.05 Å apart.", "energy_eV": {"HSE06": -2076.728}, "of_which_Kumagai_Oba_correction_eV": 0.943, "nearest_atoms": ["Ga 1.08 0.00 1.08", "Sc -1.08 0.00 -1.08", "O 3.07 0.00 1.04", "O 1.04 0.00 3.07", "O 1.04 -2.01 1.04", "O 1.04 2.01 1.04", "O -1.05 0.00 -3.15", "O -3.15 0.00 -1.05", "O -0.99 0.00 1.04", "O 1.04 0.00 -0.99", "O -1.06 -2.09 -1.06", "O -1.06 2.09 -1.06"]}, {"method": "HSE06", "charge": 1, "stable_for_fermi_levels_eV": null, "net_spin_μB": 1, "structure": "One Sc lies on a 6-fold site of Mg, with 6 O at 2.09 to 2.12 Å. One Ga lies on a 6-fold site of Mg, with 6 O at 2.02 to 2.37 Å. Those two atoms are 3.07 Å apart. Its largest moments, in μB, are 0.41 on Ga, 0.10 on O and 0.10 on O.", "energy_eV": {"HSE06": -2071.35}, "of_which_Kumagai_Oba_correction_eV": 0.301}, {"method": "HSE06", "charge": 0, "stable_for_fermi_levels_eV": [5.13, 6.42], "net_spin_μB": 0, "structure": "One Ga lies on a 6-fold site of Mg, with 6 O at 2.11 to 2.47 Å. One Sc lies on a 6-fold site of Mg, with 6 O at 2.10 to 2.25 Å. Those two atoms are 2.80 Å apart.", "energy_eV": {"HSE06": -2066.46}, "of_which_Kumagai_Oba_correction_eV": 0, "nearest_atoms": ["Ga 0.99 0.00 0.99", "Sc -0.99 0.00 -0.99", "O -1.11 -2.09 -1.11", "O -1.11 2.09 -1.11", "O 1.06 0.00 -1.48", "O -1.48 0.00 1.05", "O 3.11 0.00 0.97", "O 0.97 0.00 3.11", "O -3.24 0.00 -1.14", "O -1.14 0.00 -3.24", "O 1.00 2.28 1.00", "O 1.00 -2.28 1.00", "Mg -1.14 -2.12 1.02", "Mg -1.14 2.12 1.02", "Mg 1.02 -2.12 -1.14", "Mg 1.02 2.12 -1.14"]}, {"method": "HSE06", "charge": -1, "stable_for_fermi_levels_eV": [6.42, 6.54], "net_spin_μB": 1, "structure": "One Ga lies on a 6-fold site of Mg, with 6 O at 2.19 to 2.45 Å and 1 Sc at 2.71 Å. One Sc lies on a 6-fold site of Mg, with 6 O at 2.15 to 2.32 Å and 1 Ga at 2.71 Å. Those two atoms are 2.71 Å apart. Its largest moments, in μB, are 0.66 on Sc.", "energy_eV": {"HSE06": -2060.036}, "of_which_Kumagai_Oba_correction_eV": 0.061, "nearest_atoms": ["Ga 0.96 0.96 0.00", "Sc -0.96 -0.96 0.00", "O -1.48 1.13 0.00", "O 1.13 -1.48 0.00", "O 3.15 0.99 0.00", "O 0.99 3.15 0.00", "O -1.12 -1.12 -2.19", "O -1.12 -1.12 2.19", "O 1.03 1.03 2.31", "O -1.12 -3.27 -0.01", "O -3.27 -1.12 0.00", "O 1.03 1.03 -2.32", "Mg -1.11 1.00 -2.10", "Mg -1.11 1.01 2.10", "Mg 1.01 -1.11 -2.10", "Mg 1.00 -1.11 2.10"]}, {"method": "HSE06", "charge": -2, "stable_for_fermi_levels_eV": null, "net_spin_μB": 2, "structure": "One Sc lies on a 6-fold site of Mg, with 6 O at 2.21 to 2.30 Å and 1 Ga at 2.57 Å. One Ga lies on a 6-fold site of Mg, with 6 O at 2.32 to 2.51 Å, 1 Sc at 2.57 Å and 4 Mg at 2.84 Å. Those two atoms are 2.57 Å apart. Its largest moments, in μB, are 0.87 on Sc and 0.35 on Ga.", "energy_eV": {"HSE06": -2052.65}, "of_which_Kumagai_Oba_correction_eV": 0.471}], "search": {"charges_tried": [-2, -1, 0, 1, 2], "r2SCAN_relaxations_in_the_small_cell": 208, "r2SCAN_relaxations_in_the_main_cell": 19, "HSE06_relaxations": 6}, "host_crystal": {"lattice": "relaxed in r²SCAN", "primitive_cell_Å": ["2.1022 -2.1022 0.0000", "-2.1022 0.0000 -2.1022", "2.1022 2.1022 0.0000"], "atoms_Å": ["Mg 0.0000 0.0000 0.0000", "O 2.1022 0.0000 0.0000"], "static_permittivity_in_r2SCAN_xx_yy_zz": [9.8, 9.8, 9.8], "supercells": {"small": {"atoms": 78, "nearest_image_Å": 9.9}, "main": {"atoms": 160, "nearest_image_Å": 12.6, "matrix": [[1, 4, 5], [-1, -2, 3], [3, -2, -1]], "k_point": [0.23, -0.23, -0.25]}, "large": {"atoms": 350, "nearest_image_Å": 16}}}, "run_times": ["search of many r²SCAN relaxations, four at a time, in the small cell, 9 runs (78 atoms): 438 to 1,174 s each on 16 vCPUs (AMD EPYC).", "r²SCAN relaxation, in the main cell, 21 runs: 43 to 277 s each on 8 vCPUs (AMD EPYC, Intel Xeon).", "HSE06 band edges, in the primitive cell (2 atoms): 10 s on 32 vCPUs (AMD EPYC).", "r²SCAN band edges, in the primitive cell, 2 runs (2 atoms): 6 to 21 s each on 32 vCPUs (AMD EPYC).", "HSE06 relaxation, in the main cell, 7 runs: 5 to 11 s each on one H100.", "r²SCAN relaxation, in the large cell, 4 runs: 6 to 10 s each on one H100.", "PBE0 relaxation, in the main cell, 4 runs: 5 to 8 s each on one H100.", "PBE0 band edges, in the primitive cell (2 atoms): 7 s on 32 vCPUs (AMD EPYC)."]}